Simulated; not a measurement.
{"formula": "Ni4Zn3Al", "space_group": "P4/mmm", "property": "orbital make-up of the electronic states", "method": {"name": "r²SCAN, with Löwdin's projections of the states", "program": "our DFT code", "known_error": "In our tests on 61 crystals, our DFT code and VASP agreed within 0.05 eV on a centre and 1 point on a share nine times in ten, but another choice of orbitals often changes a share by 10 to 60% of itself, and typically moves a centre by 0.1 eV, or by 0.3 for an early metal's d and 0.7 for a metal's p."}, "notes": ["Our DFT code projects the states on free atoms' orbitals, made orthogonal by Löwdin's method, and our own script averages over energy, so counts and shares are approximate.", "A shell's centre is the mean energy of the middle 80% of its filled states, over all its element's atoms, and its marks are the means around their 10% and 90% points. Its count includes its share of the bonds, so a formally empty shell has one too.", "In our tests against measurement (in arXiv:1505.05245 and arXiv:2007.11150), r²SCAN put the d states of Zn and Cd 1.6 to 3.2 eV too high.", "Energies are from the Fermi level, and states are counted down to −12 eV, or −17 for Zn 3d and Al 3p. A shell may have gaps between its marks, so its centre is a mean and needn't be a level. Weight in a distant band can pull a mark far out, and the centre too.", "Densities of states are of both spins, and are converged to about 5%, except beside narrow peaks and in dips. Those at the Fermi level are averaged over about 0.1 eV, so beside a steep edge they take in its tail.", "The rest of the states lies in shells that aren't named, such as most elements' outer s, or in no orbital, as between the atoms. Most metals' empty p shells aren't projected on, so their neighbours' counts and shares take in part of that weight."], "values": {"filled_shells": {"Ni 3d": {"electrons_per_atom": 9.0, "centre_eV": -2.02, "lower_mark_eV": -3.7, "upper_mark_eV": -1.0}, "Zn 3d": {"electrons_per_atom": 10.0, "centre_eV": -7.5, "lower_mark_eV": -8.0, "upper_mark_eV": -6.8}, "Al 3p": {"electrons_per_atom": 2.6, "centre_eV": -4.58, "lower_mark_eV": -8.5, "upper_mark_eV": -1.2}}, "states_at_the_fermi_level_per_eV_per_atom": 0.38, "mean_states_per_eV_per_atom_in_ranges_from_the_fermi_level": {"−1.5 to 0 eV": 1.02, "−0.3 to 0 eV": 0.35, "0 to 0.3 eV": 0.41, "0 to 1.5 eV": 0.34}, "shares_at_the_fermi_level_percent": {"Ni 3d": 60, "Al 3p": 10, "Zn 3d": 1, "the rest": 29}, "states_at_the_fermi_level_per_eV_per_atom_of_its_element": {"Ni 3d": 0.46, "Zn 3d": 0.01, "Al 3p": 0.3}}, "structure": {"cell": {"a": 2.715, "c": 12.621}, "sites": [["Ni", "2g", 0, 0, 0.1253], ["Ni", "2g", 0, 0, 0.3787], ["Zn", "1c", 0.5, 0.5, 0], ["Zn", "2h", 0.5, 0.5, 0.2499], ["Al", "1d", 0.5, 0.5, 0.5]], "relaxed_in": "r²SCAN", "starting_structure": "a calculated one from the Alexandria database"}, "ground_state": {"method": "r²SCAN", "program": "our DFT code", "energy_above_hull_meV_per_atom": 3, "magnetic_order": "none"}, "notes_on_the_results": {"notes": ["Within 1.5 eV of the Fermi level the density of states, per eV and atom and averaged over about 0.1 eV, is highest (2.46) at the lower end of that range. Within 1.5 eV of the Fermi level it is lowest (0.24) at the upper end of that range."]}, "run_times": {"this_property": ["Our DFT code, r²SCAN single point with density of states (8 atoms, 507 k-points, 3,456-point k-mesh for the density of states): 12 s on 16 vCPUs (AMD EPYC)."]}}